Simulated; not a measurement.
{"formula": "Ca8P5H", "space_group": "I-4", "property": "relaxed structure and formation energy", "method": {"name": "r²SCAN", "program": "dft", "known_error": "On compounds other than oxides and halides in our tests, it missed measured formation enthalpies by 0.06 eV per atom and volumes by 1.6% on average. Its competing phases and elements may have used any of our builds. Put on one zero, their energies agreed within 0.13 meV per atom in nine of ten, but about one magnetic run in fifty ended in another state."}, "notes": ["A learned potential took the relaxation's first steps, and DFT finished it. No distortion of lower symmetry was looked for, except any that an order of spins or orbitals brings, so the crystal may be unstable against one.", "The hull is built from a list of measured and predicted phases of these elements, in the same method. Most of those were relaxed by a learned potential and then loosely by DFT, which in a few left the potential's cell as it was.", "A label such as Ca1 counts that element's sites, in the structure's order.", "The formation energy is relative to fcc Ca, black P (measured enthalpies usually start from red P or else from white P, which lies higher) and H₂ molecules.", "Our list of phases has no other structure of this formula, so none was compared.", "The gap in r²SCAN is typically 20 to 30% too narrow, by our tests."], "values": {"formation_energy_eV_per_atom": -1.242, "energy_above_hull_meV_per_atom": 47, "cohesive_energy_eV_per_atom": 3.81, "band_gap_eV": 1.79, "gap_is_direct": false, "least_direct_gap_eV": 2.05, "density_g_per_cm3": 2.41, "volume_Å3_per_atom": 23.41, "magnetic_order": "none", "dimensions_of_bonding": 3, "is_polar": false, "nearest_neighbours_Å": {"Ca–P": 2.82, "Ca–H": 2.88}, "neighbours": {"Ca1": "5 P at 2.85 to 3.21 Å and 1 H at 2.88 Å", "Ca2": "5 P at 2.82 to 3.21 Å, 1 Ca at 3.31 Å and 1 H at 3.32 Å", "P1": "8 Ca (4 at 2.83 and 4 at 3.13 Å)", "P2": "8 Ca at 2.82 to 3.21 Å", "H": "8 Ca (4 at 2.88 and 4 at 3.32 Å)"}, "lowest_mixture_of_other_formulas": [{"formula": "Ca5P3H", "space_group": "P6_3/mcm", "share_of_atoms": 0.643, "formation_energy_eV_per_atom": -1.263, "structure_is_from": "the Materials Project"}, {"formula": "Ca3P2", "space_group": "C2/m", "share_of_atoms": 0.357, "formation_energy_eV_per_atom": -1.334, "structure_is_from": "OQMD"}], "energy_above_that_mixture_meV_per_atom": 47}, "structure": {"cell": {"a": 8.661, "c": 8.74}, "sites": [["Ca", "8g", 0.0661, 0.179, 0.304], ["Ca", "8g", 0.0732, 0.3105, 0.9277], ["P", "2a", 0, 0, 0], ["P", "8g", 0.1336, 0.2497, 0.6169], ["H", "2c", 0, 0.5, 0.25]], "relaxed_in": "r²SCAN", "before_relaxation": {"source": "a calculated one from the Alexandria database", "space_group": "I-4", "cell": {"a": 8.675, "c": 8.758}, "sites": [["Ca", "8g", 0.0649, 0.1805, 0.3042], ["Ca", "8g", 0.0728, 0.3101, 0.9271], ["P", "2a", 0, 0, 0], ["P", "8g", 0.1336, 0.2499, 0.6165], ["H", "2c", 0, 0.5, 0.25]]}}, "notes_on_the_results": {"notes": ["Through its 5 P and 1 H, each Ca shares faces with 5 Ca, edges with 6 Ca, and corners with 15 Ca (Ca–P/H–Ca 127 to 161°).", "No moments survive from a start with parallel spins.", "The band gap is indirect, from Γ to the zone-boundary point k = (0.5, 0.5, 0). The least direct gap lies at a point near k = (0.14, 0.05, 0.27). Here k is in the reciprocal axes of the conventional cell."]}, "run_times": {"relaxation_and_ground_state": ["The learned potential PET-MAD, first guess at the structure, which DFT may not use (14 atoms): 14 s on 4 vCPUs (Intel Xeon).", "r²SCAN single point (14 atoms, 3×3×3 k-mesh, spin-polarised): 16 s on 4 vCPUs (Intel Xeon).", "r²SCAN relaxation (14 atoms, 3×3×3 k-mesh, 5 steps): 21 s on 4 vCPUs (Intel Xeon).", "r²SCAN relaxation (14 atoms, 108 k-points, 2 steps): 10 s on 16 vCPUs (Intel Xeon).", "r²SCAN single point with band energies, 3 runs (14 atoms, 3×3×3 k-mesh): from 25 s (bands at 30 k-points) to 36 s (bands at 44 k-points) on 4 vCPUs (Intel Xeon), summing to 97 s.", "Together these used 13 vCPU-minutes."]}}